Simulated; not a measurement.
{"formula": "C6H8Li2O4", "space_group": "P-1", "property": "Bader charges", "method": {"name": "r²SCAN+rVV10, with Bader's analysis of the density", "program": "our DFT code", "known_error": "In our tests on over 100 crystals, our DFT code's and VASP's mean charges of an element differed by 0.01 e in the median, and by about 0.3 e at most, in perchlorates, where our DFT code's match a calculation with all the electrons."}, "notes": ["Sites are numbered by element in the order of the structure's list, and are given only where an element's atoms differ by 0.05 e or more.", "A Bader charge is not an oxidation state: in a salt it's usually smaller, and in an alloy it also counts how the atoms share the space.", "Our own script averages the atoms' charges, and gives any maximum of the density on a bond between two like atoms of a non-metal or metalloid to those atoms.", "The remaining notes are on the crystal's structure and ground state.", "The gap in r²SCAN+rVV10 is typically 20 to 30% too narrow, by our tests."], "values": {"mean_charges_e": {"Li": 0.91, "H": 0.01, "C": 0.58, "O": -1.35}, "charges_of_unlike_sites_e": {"H1": 0.02, "H2": 0.03, "H3": 0.02, "H4": -0.02, "H5": 0.02, "H6": 0.02, "H7": 0.03, "H8": -0.01, "H9": 0.0, "H10": 0.03, "H11": 0.03, "H12": 0.01, "H13": -0.01, "H14": 0.02, "H15": 0.03, "H16": 0.01, "C1": 1.72, "C2": -0.01, "C3": -0.01, "C4": 0.07, "C5": -0.02, "C6": 1.72, "C7": 1.71, "C8": -0.02, "C9": 0.07, "C10": -0.01, "C11": -0.01, "C12": 1.72}, "mean_basin_volumes_Å3": {"Li": 3.1, "H": 7.1, "C": 7.1, "O": 16.4}}, "structure": {"cell": {"a": 6.157, "b": 9.837, "c": 12.011, "alpha": 102.95, "beta": 101.68, "gamma": 89.8}, "sites": [["Li", "2i", 0.0984, 0.392, 0.4421], ["Li", "2i", 0.1134, 0.1966, 0.5984], ["Li", "2i", 0.3837, 0.6436, 0.4007], ["Li", "2i", 0.3992, 0.9246, 0.5577], ["H", "2i", -0.006, 0.2917, 0.9017], ["H", "2i", 0.071, 0.9184, 0.8236], ["H", "2i", 0.0391, 0.6321, 0.8062], ["H", "2i", 0.1074, 0.1474, 0.9553], ["H", "2i", 0.1452, 0.5161, 0.8951], ["H", "2i", 0.197, 0.1357, 0.2592], ["H", "2i", 0.1914, 0.192, 0.8345], ["H", "2i", 0.2772, 0.9577, 0.0659], ["H", "2i", 0.2449, 0.6924, 0.9349], ["H", "2i", 0.2921, 0.5083, 0.1801], ["H", "2i", 0.2902, 0.7584, 0.7337], ["H", "2i", 0.391, 0.8114, 0.1165], ["H", "2i", 0.3642, 0.3999, 0.0552], ["H", "2i", 0.4701, 0.9812, 0.2014], ["H", "2i", 0.4408, 0.2388, 0.1808], ["H", "2i", 0.4707, 0.5747, 0.105], ["C", "2i", 0.0271, 0.9151, 0.6423], ["C", "2i", 0.0608, 0.0597, 0.2456], ["C", "2i", 0.0509, 0.1863, 0.8762], ["C", "2i", 0.1373, 0.9097, 0.2054], ["C", "2i", 0.1887, 0.6041, 0.8611], ["C", "2i", 0.2259, 0.8565, 0.3159], ["C", "2i", 0.2765, 0.4536, 0.6828], ["C", "2i", 0.3311, 0.9157, 0.1436], ["C", "2i", 0.3728, 0.5668, 0.7917], ["C", "2i", 0.426, 0.4824, 0.133], ["C", "2i", 0.4343, 0.6959, 0.7498], ["C", "2i", 0.4743, 0.338, 0.3611], ["O", "2i", 0.0259, 0.1988, 0.4311], ["O", "2i", 0.1268, 0.4876, 0.6065], ["O", "2i", 0.1478, 0.7429, 0.3266], ["O", "2i", 0.1522, 0.0088, 0.6278], ["O", "2i", 0.3485, 0.4396, 0.3764], ["O", "2i", 0.3523, 0.3331, 0.6714], ["O", "2i", 0.3708, 0.9328, 0.394], ["O", "2i", 0.4737, 0.7376, 0.5666]], "relaxed_in": "r²SCAN+rVV10", "starting_structure": "a measured one from the Crystallography Open Database"}, "ground_state": {"method": "r²SCAN+rVV10", "program": "our DFT code", "energy_above_hull_meV_per_atom": 77, "magnetic_order": "none"}, "run_times": {"this_property": ["Our DFT code, r²SCAN+rVV10 single point with Bader charges (80 atoms, 60 k-points): 45 s on 16 vCPUs (AMD EPYC)."]}}